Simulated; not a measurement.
{"step": "RhCl2* + H* → RhCl* + HCl*", "face": "RhAl(110)", "about": "Part of a network of reactions for the thermal atomic layer deposition of RhAl on itself. The slab was cut from the crystal at rev-vdW-DF2's lattice (a = 2.990 Å), and is 6.4 Å thick, with its lowest 50% of atoms held and Al and Rh outermost. In rev-vdW-DF2 it had the lowest surface energy of 8 endings of 5 low-index faces that aren't polar, each in its smallest cell, at chemical potentials midway between those of the film's equilibria with its two neighbouring solids. In rev-vdW-DF2's tests of this slab with Cl, CO and an adatom, a finer k-mesh than the energies' moved an energy of adsorption by up to 0.04 eV (2.3%), a wider cell (where the site was the same) by 0.009 eV (0.5%), and more held layers by 0.06 eV (3.7%), where the percentages are of those energies' mean size.", "method": "Plane-wave PAW DFT in our DFT code. rev-vdW-DF2 made the structures and vibrations, from starts that learned potentials proposed, and r²SCAN+rVV10, optB88-vdW and RPBE are single points on those structures. optB88-vdW is close kin to rev-vdW-DF2, so their agreement shows little, and RPBE has no dispersion, so it binds large fragments too weakly. A star marks what is adsorbed. Each fragment is alone in its cell on a clean face, where a film that grows is crowded and rough. Energies are electronic, with no zero-point energy unless they say so. The slab is Al32Rh32, with its lowest 32 atoms held, in a cell of 1.01 nm² by 22.5 Å, with a dipole correction. Its k-mesh is 2×2 shifted for structures and 3×3 for energies, which are extrapolated from a Gaussian smearing of 0.2 eV. Each energy had a search for lower electronic states. rev-vdW-DF2's also tested for a magnet, and the other methods have spin only where it found one. Wavenumbers are with the slab held still, so by the reduced mass the stretch of a bond to one of its atoms is too low, by up to about half where that atom is much the lighter. Reactants and products are each at their lowest found, and apart, from runs that aren't among those timed here. Atoms count as bonded within 1.22 times the sum of their covalent radii plus 0.1 Å, and hollows of different stacking aren't told apart.", "search": "The learned potential PET-MAD began 36 scans and 80 guesses with the bonds half made, and refined the lowest, which it also tried at 24 other places. Another learned potential climbed from 32 copies of the lowest tops. DFT tried 3 of the lowest paths, and a lower one may exist. Moves between sites and conformers are taken to be faster than the step. One calculator jumped between all these structures, which is the likely cause of any warning on its trajectory's energy.", "known_errors": ["Against 15 barriers of small molecules on Ru, Rh, Ir and NiAl, derived from measurements (three are those of functionals that match molecular beams, one of them RPBE), the mean absolute error was 0.41 eV (46% of the mean size) in rev-vdW-DF2, 0.50 (55%) in r²SCAN+rVV10, 0.35 (39%) in optB88-vdW and 0.16 (18%) in RPBE. On average rev-vdW-DF2 put the 7 from the gas 0.56 eV (77%) too low, the 5 splittings on the surface 0.29 eV (31%) too low and the 3 recombinations 0.28 eV (22%) too high. In rev-vdW-DF2, 29 differences between them of over 0.2 eV (0.87 on average) were 58% off, and 86% had the right sign. So rev-vdW-DF2 missed our pass mark (0.2 eV and 25%, with differences under 50% off and 85% right in sign). RPBE met it. Trends between faces are barely tested. No measured case had a halogen, a precursor or a large ligand, or was on Mo or a silicide.", "In all 26 whole reactions that were checked against tabulated enthalpies (of metal halides, carbonyls and RuO₄), all four methods put the way from the gaseous precursor to the film too far uphill, by a mean 1.6 to 1.9 eV a molecule (47% to 57% of the mean size). Their spread doesn't show this error, and how it's shared among the steps is unknown.", "A random 162 steps were searched again on PET-MAD alone, about three times as hard and from another seed. In rev-vdW-DF2 its top was over 0.1 eV lower (about 14% of a typical barrier) in 24, and that much higher in 11. Only 10 of the lower ones were converged saddles that lead to the products, and those were at most 0.5 eV lower.", "As a test of the program alone, VASP made r²SCAN+rVV10 single points on the same structures for 1099 steps of smaller fragments without spin. Its barriers differed from our DFT code's by a mean 0.004 eV (0.6% of their mean size), and by at most 0.03."], "outcome": "On the lowest proposed path DFT couldn't converge this step's saddle, so the barrier is only an estimate, which may be too high or too low. The top is no stationary point: DFT relaxed it with its reacting coordinates held where PET-MAD's path was highest, and with springs on any other bond within the adsorbate that was about to part. ", "reaction_energy_eV": {"rev-vdW-DF2": 1.73, "r²SCAN+rVV10": 1.95, "optB88-vdW": 1.64, "RPBE": 1.36, "range": "0.59 eV, 35% of their mean size (0.31 eV without RPBE)", "signs": "agree"}, "in_rev-vdW-DF2": {"apart": {"RhCl2*": "Rh to 2 Al and 2 Rh; Cl to 1 Rh (×2)", "H*": "H to 1 Al and 2 Rh", "RhCl*": "Rh to 2 Al and 2 Rh; Cl to 1 Rh", "HCl*": "no bond to the slab"}, "at_the_top": {"bonds_to_the_slab_Å": {"Rh1–Al(s)": [2.31, 2.34], "Rh1–Rh(s)": [2.71, 2.86], "Cl2–Rh(s)": [2.5]}, "own_bonds_Å": {"Rh1–Cl2": 2.39, "Cl3–H4": 1.34}, "bader_charge_e": -1.33, "bader_charges_e": {"Rh1": -0.78, "Cl2": -0.46, "Cl3": -0.33, "H4": 0.24}, "work_function_eV": {"clean": 5.05, "with_it": 5.36}, "d_band_centre_of_the_bonded_atoms_when_clean_eV": -1.61, "largest_move_of_a_slab_atom_Å": 0.14, "wavenumbers_cm-1": "43i 21 50 60 75 137 143 184 225 245 255 2241"}}, "notes": ["In r²SCAN+rVV10 the top lies below the reactants or the products, so the barrier is only the rise to the higher of those."], "run_times": ["a search for a fragment's poses with the learned potential PET-MAD (67 atoms): 175 s on 16 vCPUs (AMD EPYC).", "a search for a step's saddles with the learned potential PET-MAD (68 atoms): 2,039 s on 16 vCPUs (AMD EPYC).", "rev-vdW-DF2 search for a saddle and its ends in our DFT code, with the learned potential PET-MAD choosing the steps (68 atoms): 1,415 s on 16 vCPUs (AMD EPYC).", "rev-vdW-DF2 relaxation of a slab in our DFT code (64 atoms): 21 s on 16 vCPUs (AMD EPYC).", "rev-vdW-DF2 single point on a slab in our DFT code, with a search for lower electronic states, 3 runs (64 to 68 atoms): 12 to 527 s each on 16 vCPUs (AMD EPYC, Intel Xeon).", "r²SCAN+rVV10 single point on a slab in our DFT code, with a search for lower electronic states, 2 runs (64 to 68 atoms): 55 to 258 s each on 16 vCPUs (AMD EPYC, Intel Xeon).", "optB88-vdW single point on a slab in our DFT code, with a search for lower electronic states, 2 runs (64 to 68 atoms): 19 to 95 s each on 16 vCPUs (AMD EPYC, Intel Xeon).", "RPBE single point on a slab in our DFT code, with a search for lower electronic states, 2 runs (64 to 68 atoms): 16 to 22 s each on 16 vCPUs (AMD EPYC).", "searches for saddles and their ends with a learned potential, and not DFT (68 atoms): 9 s on one shared H100.", "rev-vdW-DF2 force constants of an adsorbate by finite differences in our DFT code (68 atoms): 206 s on 16 vCPUs (AMD EPYC)."]}